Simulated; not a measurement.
{"formula": "PdCu3Zn6", "space_group": "P2_1/m", "property": "electric field gradients and quadrupole couplings", "method": {"name": "r²SCAN", "program": "our DFT code", "known_error": "In our tests on 74 crystals, 83 quadrupole couplings of various elements lay typically 10% from the measured ones, and within 25% four times in five, though small ones can be far off."}, "notes": ["The gradients are for atoms at rest. Vzz is the tensor's principal value of largest size. A coupling is the size of eQVzz/h, for the isotope's tabulated quadrupole moment Q (Stone, IAEA, INDC(NDS)-0833, 2021). A site's number counts its element's sites in the structure's order.", "The gradient at Pd is what is left of large parts that cancel. In our repeats of gradients over 0.3 × 10²¹ V/m² that passed our other checks, our DFT code's and VASP's sizes differed by over a quarter at 3 of 36 sites of Pd and 12 of 55 of Pt."], "caution": "Some of these results are doubtful; see the notes after them.", "values": {"sites": {"Pd": {"Vzz_1e21_V_per_m2": 2.07, "asymmetry": 0.51, "isotope": "105Pd", "quadrupole_coupling_size_MHz": 33.0, "highest_NQR_line_MHz": 9.47}, "Cu1": {"Vzz_1e21_V_per_m2": 0.65, "asymmetry": 0.87, "Vzz_axis": "at 57° to its shortest bond (to Zn)", "isotope": "63Cu", "quadrupole_coupling_size_MHz": 3.43, "highest_NQR_line_MHz": 1.92}, "Cu2": {"Vzz_1e21_V_per_m2": 1.51, "asymmetry": 0.08, "Vzz_axis": "at 52° to its shortest bond (to Zn)", "isotope": "63Cu", "quadrupole_coupling_size_MHz": 8.04, "highest_NQR_line_MHz": 4.02}, "Cu3": {"Vzz_1e21_V_per_m2": 1.61, "asymmetry": 0.15, "Vzz_axis": "at 50° to its shortest bond (to Zn)", "isotope": "63Cu", "quadrupole_coupling_size_MHz": 8.55, "highest_NQR_line_MHz": 4.29}, "Zn1": {"Vzz_1e21_V_per_m2": 1.42, "asymmetry": 0.17, "isotope": "67Zn", "quadrupole_coupling_size_MHz": 4.18, "highest_NQR_line_MHz": 1.25}, "Zn2": {"Vzz_1e21_V_per_m2": -1.38, "asymmetry": 0.63, "isotope": "67Zn", "quadrupole_coupling_size_MHz": 4.07, "highest_NQR_line_MHz": 1.14}, "Zn3": {"Vzz_1e21_V_per_m2": 0.98, "asymmetry": 0.13, "isotope": "67Zn", "quadrupole_coupling_size_MHz": 2.88, "highest_NQR_line_MHz": 0.862}, "Zn4": {"Vzz_1e21_V_per_m2": 2.08, "asymmetry": 0.21, "isotope": "67Zn", "quadrupole_coupling_size_MHz": 6.13, "highest_NQR_line_MHz": 1.82}, "Zn5": {"Vzz_1e21_V_per_m2": 3.16, "asymmetry": 0.03, "isotope": "67Zn", "quadrupole_coupling_size_MHz": 9.31, "highest_NQR_line_MHz": 2.79}, "Zn6": {"Vzz_1e21_V_per_m2": -1.35, "asymmetry": 0.72, "isotope": "67Zn", "quadrupole_coupling_size_MHz": 3.98, "highest_NQR_line_MHz": 1.1}}}, "structure": {"cell": {"a": 7.846, "b": 3.918, "c": 8.544, "beta": 96.41}, "sites": [["Pd", "2e", 0.0611, 0.25, 0.3918], ["Cu", "2e", 0.2538, 0.25, 0.0112], ["Cu", "2e", 0.4459, 0.25, 0.5988], ["Cu", "2e", 0.6526, 0.25, 0.1897], ["Zn", "2e", 0.1566, 0.25, 0.7072], ["Zn", "2e", 0.3711, 0.25, 0.305], ["Zn", "2e", 0.54, 0.25, 0.8973], ["Zn", "2e", 0.7434, 0.25, 0.487], ["Zn", "2e", 0.8425, 0.25, 0.7952], ["Zn", "2e", 0.9443, 0.25, 0.093]], "relaxed_in": "r²SCAN", "starting_structure": "a calculated one from the Alexandria database"}, "ground_state": {"method": "r²SCAN", "program": "our DFT code", "energy_above_hull_meV_per_atom": 31, "magnetic_order": "none"}, "notes_on_the_results": {"notes": ["At Cu1, a coarser mesh of k-points changes the gradient by 23%.", "At Cu2, a coarser mesh of k-points changes the gradient by 13%.", "By Löwdin's projections, Cu1's d orbitals hold 9.82 electrons, and dxy + dx²−y² − (dxz + dyz)/2 − dz² is 0.00, with z along the axis of Vzz; Cu2's d orbitals hold 9.82 electrons, and dxy + dx²−y² − (dxz + dyz)/2 − dz² is 0.00, with z along the axis of Vzz; Cu3's d orbitals hold 9.82 electrons, and dxy + dx²−y² − (dxz + dyz)/2 − dz² is 0.00, with z along the axis of Vzz. These counts move charge from anions to cations, so they compare only between sites with like neighbours, and to about 0.03 electron. A positive imbalance makes Vzz more positive, but uneven p orbitals, which aren't counted, often outweigh it.", "At Pd, Zn1, Zn2, Zn3, Zn4, Zn5 and Zn6, a coarser mesh of k-points may change the gradient by up to a quarter, or by 0.04 × 10²¹ V/m² where it is small.", "Where the asymmetry is near 1, Vzz's sign and axis say little.", "The remaining notes are on the crystal's structure and ground state.", "Started from a learned potential's guess instead, DFT relaxes the crystal into another form, with space group P2_1/m and 13.03 Å³ per atom, which is 8 meV per atom lower, and which the energy above the hull doesn't count."]}, "run_times": {"this_property": ["Our DFT code, r²SCAN single point with electric field gradients, 2 runs (20 atoms): 62 s (336 k-points) and 82 s (720 k-points) on 16 vCPUs (Intel Xeon).", "Our DFT code, r²SCAN single point (20 atoms, 350 k-points): 82 s on 16 vCPUs (Intel Xeon).", "Together these used 60 vCPU-minutes."]}}